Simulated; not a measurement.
{"property": "adsorption energy", "adsorbate": "pyridine", "adsorbate_name": "pyridine", "adsorbate_formula": "C5H5N", "surface": "bare RuAl(110)", "series": ["Adsorption of aromatic rings on bare RuAl(110), changing the ring", "Adsorption of pyridine on bare silicides and aluminides, changing the compound"], "definition": "The energy of the slab with one adsorbate, less those of the relaxed clean slab and the free adsorbate, so that a negative one means binding. It has no zero-point, thermal or spin–orbit term.", "method": "Plane-wave PAW DFT, with a dipole correction and Gaussian smearing of 0.2 eV, extrapolated to none. r²SCAN+rVV10 relaxed the slabs at a cutoff of 570 eV with a shifted 2×2 mesh, and their energies are single points with a Γ-centred 3×3 mesh. rev-vdW-DF2 and vdW-DF2 each relaxed the lowest structure and its references again, with no search of its own (so a looser form may be lower in it) and with the slab scaled to its own lattice, at 510 eV (570 for vdW-DF2). The free adsorbate is in a box, at Γ with 0.01 eV of smearing, relaxed from a conformer that the learned potential OrbMol chose. The DFT code's cutoffs are the middle of a smooth edge, and its single points have its search for lower electronic states. The slab's runs have no spin, though r²SCAN+rVV10 would lower the clean one's free energy at this smearing by 0.04 eV by making it magnetic, which is probably an artefact.", "slab": "The slab was cut from the bulk crystal, with 4 atomic layers. The lowest 2 are held at the bulk's places. Its cell has 32 Ru and 32 Al, and one adsorbate on one side, which is 1.00 per nm².", "search": "The learned potential PET-MAD with D3 and another learned potential proposed poses from 240 starts and 64 further moves. DFT took a few steps in 10 trials, and went on to relax 4. The search was for the whole molecule, and didn't look for its reactions, whose products may lie much lower. Starts were put in contact, so a barrier may lie between the gas and a structure here.", "known_errors": "Against 16 measured energies of NH₃ and small organic molecules on Cu, Ag, Au and Pt, r²SCAN+rVV10 failed our check. It missed them by 0.22 eV on average (31% of their mean), always binding too strongly, and changes between like cases by 0.22 eV (42%). The other methods' errors in the energies were 11% in rev-vdW-DF2, 34% in vdW-DF2 and 55% in RPBE (4 cases). Against the RPA on its own structures, on Cu, Ru, Mo and TiN, r²SCAN+rVV10 bound molecules more strongly by 0.42 eV on average (44%, in 38 cases), and atoms and radicals by 0.45 eV (12%, in 17). rev-vdW-DF2 did so by 21% and 13%. In 70 random cases, two searches that were at least as thorough as this one differed by over 0.05 eV in five (by up to 1.2 eV, or about 50%), and in a sixth only one of them found a minimum with the molecule whole. So a lower structure is missed in a few per cent or more. In 25 cases, 1.3 to 2 times the area moved the energy by 0.02 eV on average (1%), and 0.19 at most. On ten metallic faces two more held layers moved CO's and O's energies by 0.06 eV on average (2%), and by 0.13 at most.", "adsorption_energy_eV": {"r²SCAN+rVV10": -2.18, "rev-vdW-DF2": -1.9, "vdW-DF2": -0.46}, "agreement": "The 3 functionals agree on the sign. They span 1.72 eV, or 79% of r²SCAN+rVV10's value.", "log10_of_the_desorption_rate_per_s": {"about": "Only an estimate, which takes the binding energy for the barrier. Its prefactor of 1e16 per second is assumed, and could be off by two or three powers of ten. Each 0.1 eV of error in the energy is about another, and r²SCAN+rVV10 mostly binds too strongly, so the true rate is probably higher, and may lie outside the range. A reaction may come first.", "150 °C": {"r²SCAN+rVV10": -10, "range_over_the_functionals": [-10, 11]}, "300 °C": {"r²SCAN+rVV10": -3, "range_over_the_functionals": [-3, 12]}}, "in_r²SCAN+rVV10": {"geometry": {"about": "A bond here is a distance within 0.4 Å of the sum of two covalent radii, or 0.3 Å with H.", "binding": "4 of its C are each bonded to 1 Ru of the surface; its N is bonded to 1 Al and 1 Ru of the surface; 1 of its C is bonded to 1 Al and 1 Ru of the surface; 1 of its H is bonded to 1 Ru of the surface.", "bonds_to_the_surface": {"adsorbate C (which had bonds to 2 C and 1 H) to surface Ru": {"ang": [2.17, 2.18, 2.34], "bond_index_ICOBI": [0.47, 0.46, 0.29]}, "adsorbate N (which had bonds to 2 C) to surface Ru": {"ang": [2.19], "bond_index_ICOBI": [0.37]}, "adsorbate C (which had bonds to 1 C, 1 H and 1 N) to surface Ru": {"ang": [2.28, 2.31], "bond_index_ICOBI": [0.34, 0.31]}, "adsorbate N (which had bonds to 2 C) to surface Al": {"ang": [2.1], "bond_index_ICOBI": [0.24]}, "adsorbate C (which had bonds to 1 C, 1 H and 1 N) to surface Al": {"ang": [2.17], "bond_index_ICOBI": [0.22]}, "adsorbate H (which had bonds to 1 C) to surface Ru": {"ang": [2.01], "bond_index_ICOBI": [0.08]}}, "height_of_its_lowest_N_over_the_outermost_Al_and_Ru_ang": 1.59, "its_most_changed_bonds_free_and_adsorbed_ang": {"C–N": [[1.334, 1.443], [1.334, 1.395]], "C–C": [[1.389, 1.472], [1.388, 1.458], [1.388, 1.431], [1.389, 1.43]], "C–H": [[1.086, 1.133], [1.083, 1.086], [1.083, 1.086], [1.083, 1.085]]}, "largest_move_in_the_slab_but_for_H_ang": {"Al": 0.27}, "shortest_distance_to_its_periodic_images_ang": 5.6}, "parts_of_the_energy_eV": {"straining_the_slab": 0.58, "straining_the_adsorbate": 1.77, "between_its_periodic_images_without_the_slab": 0.0, "joining_the_two_in_those_shapes": -4.53}, "rVV10's_term_within_the_whole_eV": -0.61, "bader_charges_e": {"net_on_the_adsorbate's_atoms": -1.15, "at_its_closest_bonds_before_and_after": {"adsorbate C (which had bonds to 2 C and 1 H)": [-0.02, -0.1], "adsorbate N (which had bonds to 2 C)": [-1.24, -1.25], "adsorbate C (which had bonds to 1 C, 1 H and 1 N)": [0.58, 0.12], "surface Al": [1.72, 2.18]}}, "dipole_of_the_free_adsorbate_debye": 2.27, "work_function_clean_and_covered_eV": [4.82, 4.1], "d_band_centre_of_the_clean_site_from_the_fermi_level_eV": {"Ru": -0.92}, "other_relaxed_structures": [{"binding": "4 of its C are each bonded to 1 Ru of the surface; its N is bonded to 1 Al and 1 Ru of the surface; 1 of its C is bonded to 1 Al and 1 Ru of the surface; 1 of its H is bonded to 1 Ru of the surface.", "closest_bonds": ["adsorbate C (which had bonds to 1 C, 1 H and 1 N) to surface Ru, 2.15 Å", "adsorbate C (which had bonds to 2 C and 1 H) to surface Ru, 2.17 Å"], "energy_from_the_same_zero_eV": -2.13}, {"binding": "5 of its C are each bonded to 1 Ru of the surface; its N is bonded to 1 Al and 1 Ru of the surface.", "closest_bonds": ["adsorbate C (which had bonds to 1 C, 1 H and 1 N) to surface Ru, 2.14 Å", "adsorbate C (which had bonds to 1 C, 1 H and 1 N) to surface Ru, 2.16 Å"], "energy_from_the_same_zero_eV": -2.02}], "structure": {"about": "In Å, from the slab's nearest atom, with z along the outward normal.", "cell_ang": [[11.907, 0.0, 0.0], [-5.954, 8.42, 0.0], [0.0, 0.0, 27.0]], "adsorbate": ["C 0.76 3.91 2.14", "C 2.22 3.88 2.11", "C 2.90 2.66 1.81", "N 2.18 1.45 1.52", "C 0.78 1.45 1.61", "C 0.05 2.69 1.92", "H 0.29 4.68 2.74", "H 2.75 4.61 2.73", "H 3.85 2.46 2.29", "H 0.32 0.47 1.93", "H -0.92 2.56 2.40"], "nearest_atoms_of_the_slab": ["Ru 0.00 0.00 0.00", "Al 1.48 2.10 -0.34", "Ru 2.97 4.16 0.10", "Ru -0.01 4.17 0.12", "Ru 2.96 0.03 0.04", "Al 4.51 2.12 -0.13", "Al -1.52 2.10 -0.13", "Al 1.48 6.32 -0.10", "Al 1.50 -2.10 -0.08", "Ru -3.00 4.19 -0.09", "Ru 5.98 4.20 -0.08", "Al 4.46 6.28 -0.09", "Al -1.51 6.29 -0.09", "Ru 3.00 2.09 -2.19", "Ru -2.98 0.00 -0.08"]}}, "as_the_other_functionals_relaxed_it": {"rev-vdW-DF2": {"lattice_longer_by_percent": 0.5, "bond_from_its_C_to_Ru_ang": 2.19}, "vdW-DF2": {"lattice_longer_by_percent": 2.7, "binding": "No atom of it is within bonding distance of the surface, and it has no ordinary hydrogen bond.", "distance_from_its_C_to_Ru_ang": 3.51}}, "orbital_levels_from_the_vacuum_eV": {"about": "An empty level within 1.2 eV of the vacuum is left out.", "r²SCAN+rVV10": {"free_adsorbate": {"highest_filled": -6.22, "lowest_empty": -1.66}}}, "runs_below": "They are those on the slab with its adsorbate, and any that ran out of memory. The references' had like inputs, and are left out with their warnings. The first steps were stopped after six on purpose, which the DFT code can call a failure.", "run_times": ["relaxations with a learned potential, and not DFT (75 atoms): 27 s on one shared H100.", "search for poses with the learned potential PET-MAD-S 1.6.0 and D3 (75 atoms): 830 s on 16 vCPUs (AMD EPYC).", "r²SCAN+rVV10 first steps from several poses in the DFT code, 3 runs (75 atoms): 206 to 372 s each on 8 vCPUs (AMD EPYC).", "r²SCAN+rVV10 relaxation (75 atoms): 152 s on 8 vCPUs (AMD EPYC).", "r²SCAN+rVV10 single point, 3 runs (75 atoms): 226 to 855 s each on 8 vCPUs (AMD EPYC, Intel Xeon).", "rev-vdW-DF2 relaxation (75 atoms): 173 s on 8 vCPUs (Intel Xeon).", "rev-vdW-DF2 single point (75 atoms): 163 s on 8 vCPUs (Intel Xeon).", "vdW-DF2 relaxation (75 atoms): 706 s on 8 vCPUs (AMD EPYC).", "vdW-DF2 single point (75 atoms): 189 s on 8 vCPUs (Intel Xeon)."]}